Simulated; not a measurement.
{"formula": "Ti2Pt2SnSi", "space_group": "Pm", "property": "point defect", "of": {"defect": "As on Si's site", "site": ["Si", "1b", 0.619, 0.5, 0.3671]}, "method": {"name": "HSE06 supercell at one k-point, with the atoms held where r²SCAN left them after a search in PBEsol, and corrected for its size", "program": "VASP 6.6.1, with our DFT code for the band gap and the permittivities, and pydefect 0.10.1 for the correction"}, "notes": ["Only the nearest neighbours are listed, so longer bonds may be left out.", "The remaining notes are on the crystal's structure and ground state.", "In an intermetallic compound, boride, carbide or silicide of a transition metal, the gap in r²SCAN can be too wide as well as too narrow.", "With spin–orbit coupling a gap in r²SCAN is usually too narrow, so it needn't be nearer the real one than the gap without."], "caution": "Some of these results are doubtful; see the notes after them.", "values": {"host_band_gap_eV": 1.43, "stable_charges": [1, 0], "further_charges_may_be_stable": true, "transition_levels": [{"charges": "+1/0", "above_valence_band_eV": 1.16, "below_conduction_band_eV": 0.28}]}, "structure": {"cell": {"a": 10.441, "b": 4.257, "c": 10.469, "beta": 109.44}, "sites": [["Ti", "1a", 0, 0, 0], ["Ti", "1a", 0.2426, 0, 0.7536], ["Ti", "1a", 0.4903, 0, 0.4848], ["Ti", "1a", 0.751, 0, 0.2467], ["Ti", "1b", 0.1201, 0.5, 0.3632], ["Ti", "1b", 0.3687, 0.5, 0.1199], ["Ti", "1b", 0.627, 0.5, 0.8765], ["Ti", "1b", 0.8658, 0.5, 0.6202], ["Pt", "1a", 0.239, 0, 0.9987], ["Pt", "1a", 0.4962, 0, 0.7466], ["Pt", "1a", 0.7326, 0, 0.4838], ["Pt", "1a", 0.9999, 0, 0.2391], ["Pt", "1b", 0.1178, 0.5, 0.6361], ["Pt", "1b", 0.3673, 0.5, 0.357], ["Pt", "1b", 0.635, 0.5, 0.1321], ["Pt", "1b", 0.882, 0.5, 0.8826], ["Sn", "1a", 0.4977, 0, -0.0001], ["Sn", "1a", 0.7478, 0, 0.7452], ["Sn", "1a", 0.9951, 0, 0.4955], ["Sn", "1b", 0.3669, 0.5, 0.6165], ["Si", "1a", 0.2455, 0, 0.243], ["Si", "1b", 0.1203, 0.5, 0.8757], ["Si", "1b", 0.619, 0.5, 0.3671], ["Si", "1b", 0.875, 0.5, 0.1223]], "relaxed_in": "r²SCAN", "starting_structure": "a calculated one from the Open Quantum Materials Database"}, "ground_state": {"method": "r²SCAN", "program": "our DFT code", "energy_above_hull_meV_per_atom": 27, "magnetic_order": "none"}, "notes_on_the_results": {"notes": ["Charges from +1 to −1 were calculated, in a supercell of 72 atoms whose images lie 10.4 Å apart. There, at one mean-value k-point, away from Γ, VASP relaxed twelve defect structures with PBEsol, and then, with r²SCAN, the best at each charge that the defect held. A relaxation stops, often at its first step in the second functional, once it is predicted to gain under 4 meV more in the first or 8 meV in the second, and that gain is counted. One that runs out of steps may have up to 50 meV left. The size correction (after Kumagai and Oba) uses a static permittivity of 23. Of three sites it is on the one that is lowest at a charge of +1, by 0.02 and 0.06 eV in PBEsol. Its other charges were started only there, and on another site its levels may differ. Of the four sites that Si has, only three were calculated.", "VASP then ran HSE06 on two of the defect's structures and on the perfect cell, with the atoms held. Those are the states that were stable in r²SCAN or might become so, and the hybrid hasn't tested any other charge. The valence-band top is the perfect cell's highest level, moved by r²SCAN's step from its k-point to the true top, and the gap of 1.4 eV is HSE06's by our DFT code. These values leave out spin–orbit coupling, which narrows the ground state's gap by 0.12 eV.", "As the Fermi level rises through the gap, the defect's charge goes from +1 to 0. (+1/0) lies 1.16 eV above the valence-band top and 0.28 eV below the conduction-band bottom. No negative state was found to be stable in the gap.", "Counting from the valence-band top, the study from r²SCAN's energies, in the same gap, has (+1/0) shallow, about 0.018 eV from the conduction-band bottom by a hydrogen-like model.", "At a charge of +1, it has 4 Pt at 2.58 to 2.64 Å and 6 Ti at 3.02 to 3.07 Å, where Si had 4 Pt at 2.52 to 2.59 Å and 6 Ti at 2.99 to 3.03 Å. At a charge of 0, with one unpaired electron and 69% of the atoms' spin on one Ti, it has 4 Pt at 2.58 to 2.64 Å and 6 Ti at 3.02 to 3.07 Å, where Si had 4 Pt at 2.52 to 2.59 Å and 6 Ti at 2.99 to 3.03 Å.", "At a charge of 0, HSE06 leaves a force of 1.1 eV/Å, net of any in the perfect cell, on an atom, so that state might gain up to some tenths of an eV by relaxing.", "At a charge of −1 the extra electrons spread widely from each of the search's usual starting structures that settled in PBEsol, whose conduction band lies too low. So four distorted starting structures were relaxed again at a k-point where that band lies 0.25 eV higher. None gave a settled structure with those electrons localised in the gap. A DX centre isn't ruled out.", "The remaining notes are on the crystal's structure and ground state.", "The ground state's band edges weren't searched for again with spin–orbit coupling, so its gap with that may be too wide."], "on_the_method": {"known_error": "Twenty donors' levels were 0.13 eV from measured ones on average, but the eight deeper than 0.1 eV were 0.3 off and the worst 1.2."}}, "run_times": {"this_property": ["Our DFT code, r²SCAN single point (24 atoms, 24 k-points): 27 s on 4 vCPUs (AMD EPYC).", "Our DFT code, HSE06 single point with band energies (24 atoms, 48 k-points, bands at 1 k-point): 5.6 min on 32 vCPUs (Intel Xeon).", "Our DFT code, r²SCAN single point with band energies (24 atoms, 48 k-points, bands at 4 k-points): 14 s on 16 vCPUs (AMD EPYC).", "Our DFT code, r²SCAN DFPT Γ-point phonons, permittivity and Born charges with their ground state (24 atoms, 60 k-points, further k-points of its own for the field's response): 6.5 min on 16 vCPUs (AMD EPYC).", "pydefect, finite-size charge corrections, 12 runs: 2 to 3 s each on 4 vCPUs (AMD EPYC), summing to 31 s.", "Its runs, timed or not, include those on the perfect crystal, and the semilocal search for the defect's structures."]}}